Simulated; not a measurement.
{"formula": "K2Ag4S3", "space_group": "C2/m", "property": "point defect", "of": {"defect": "S vacancy", "site": ["S", "4i", 0.0332, 0, 0.7753]}, "method": {"name": "r²SCAN supercell at one k-point, searched from several starting structures in PBEsol, corrected for its size, and set against HSE06's band edges", "program": "VASP 6.6.1, with our DFT code for the band edges and the permittivity, and pydefect 0.10.1 for the correction", "known_error": "Seven anion vacancies' levels were 0.6 eV from measured ones on average; formation energies were 0.5 eV off for Schottky and Frenkel pairs, nearly all in halides, and a like calculation of neutral oxygen vacancies was 0.8 eV off."}, "notes": ["The remaining notes are on the crystal's structure and ground state.", "r²SCAN puts Cu's and Ag's filled d levels too high, so such a compound's gap is typically 0.6 to 1.1 eV too narrow, and can close."], "caution": "Some of these results are doubtful; see the notes after them.", "values": {"host_band_gap_eV": 0.88, "stable_charges": [2, 0], "further_charges_may_be_stable": true, "transition_levels": [{"charges": "+2/0", "above_valence_band_eV": 0.31, "below_conduction_band_eV": 0.57}], "formation_energy_with_fermi_level_at_valence_band_top_eV": {"+2": 0.87, "+1": 1.19, "0": 1.49}, "formation_energy_with_fermi_level_in_mid_gap_eV": 1.49, "growth_for_these_energies": {"favours_the_defect": "most", "chemical_potentials_from_elements_at_0_K_eV": {"S": -0.63}, "in_equilibrium_with": ["elemental Ag", "solid KAgS (structure by analogy)"]}, "opposite_growth": {"chemical_potentials_from_elements_at_0_K_eV": {"S": -0.25}, "in_equilibrium_with": ["solid KAg₅S₃ from the Materials Project", "solid K₂S₃ from the Materials Project"], "adds_to_formation_energy_eV": 0.37}, "capture_of_a_carrier": {"charge_before": 2, "captures": "electron", "zero_phonon_line_eV": 0.56, "relaxation_energy_eV": 0.75, "mean_phonon_energy_meV": 14, "huang_rhys_factor": 55.5, "classical_barrier_to_nonradiative_capture_eV": 0.01, "emission_peak_if_radiative_eV": null, "emission_width_at_300_K_eV": null}}, "structure": {"cell": {"a": 17.573, "b": 4.265, "c": 11.586, "beta": 108.25}, "sites": [["K", "4i", 0.1679, 0, 0.3404], ["K", "4i", 0.3134, 0, 0.1587], ["Ag", "4i", 0.092, 0, 0.0111], ["Ag", "4i", 0.0888, 0, 0.5848], ["Ag", "4i", 0.4777, 0, 0.8677], ["Ag", "4i", 0.4868, 0, 0.6223], ["S", "4i", 0.0332, 0, 0.7753], ["S", "4i", 0.3378, 0, 0.886], ["S", "4i", 0.354, 0, 0.4595]], "relaxed_in": "r²SCAN", "starting_structure": "a measured one from the Crystallography Open Database"}, "ground_state": {"method": "r²SCAN", "program": "our DFT code", "energy_above_hull_meV_per_atom": 0, "magnetic_order": "none"}, "notes_on_the_results": {"notes": ["Charges from +2 to 0 were calculated, in a supercell of 54 atoms whose images lie 10.9 Å apart. There, at one mean-value k-point, away from Γ, VASP relaxed eight defect structures with PBEsol, and then, with r²SCAN, the best at each charge that the defect held. A relaxation stops, often at its first step in the second functional, once it is predicted to gain under 4 meV more in the first or 8 meV in the second, and that gain is counted. One that runs out of steps may have up to 50 meV left. The size correction (after Kumagai and Oba) uses a static permittivity of 8 to 22 by axis, from our DFT code's perturbation theory with r²SCAN. That functional gives this crystal a direct gap of only 0.38 eV, so the permittivity is a rough one, from a coarse k-mesh that avoids the points of high symmetry. Of three sites it is on the one that is lowest at a charge of +2, by 0.03 and 0.21 eV in PBEsol. Its other charges were started only there, and on another site its levels may differ.", "Aligned by the mean electrostatic potential, HSE06's valence-band top lies 0.42 eV below r²SCAN's, and its conduction-band bottom 0.09 eV above r²SCAN's, whose gap is 0.37 eV with the supercell's settings. Unless it is said below, a deep level stays put while those edges move, so its depth changes by that edge's shift.", "The level (+2/0) takes more than one electron at once, but there the charge +1 lies 0.00 eV higher, so near that a negative U isn't shown.", "At a charge of +2, its 6 nearest Ag (at first 2.60 to 2.73 Å away) move by up to 0.5 Å outwards. At a charge of 0, its 6 nearest Ag (at first 2.60 to 2.73 Å away) move by up to 0.2 Å inwards.", "At a charge of +2 the defect can capture an electron from the conduction-band bottom, which frees 0.56 eV. The atoms then move, by 11.0 amu^½ Å in mass-weighted distance, and give 0.75 eV to phonons, which is more than that, so it gives off no light. Of that relaxation, 0.18 eV is the correction for the cell's size, mostly for the ions' polarisation beyond it. The motion and its forces are only those within the cell. By the forces that set off that motion, the phonons' mean energy is 14 meV, and so the Huang–Rhys factor is 56. The two states' parabolas cross 0.01 eV up, which is the classical barrier to capture without light. Any error in HSE06's gap passes into these energies. This capture is at the level (+2/+1), 0.31 eV above the valence-band top and 0.56 eV below the conduction-band bottom. That isn't among the levels above, since the state at a charge of +1 misses being stable by 0.00 eV where it comes nearest. In that state, with one unpaired electron, its 6 nearest Ag (at first 2.60 to 2.73 Å away) move by up to 0.2 Å outwards and 0.2 Å inwards. Stiff modes rule the phonons' mean energy, so the Huang–Rhys factor is a lower bound. In our tests in GaN, this method's emission peaks were 0.15 to 0.9 eV too low.", "No run was made at a negative charge, since the search stops where PBEsol shows no level of the defect's own for more electrons, so such a state isn't ruled out. Not every starting structure settled in the search for a distortion that traps an electron at a charge of +2, so a lower state at a charge of +1 may have been missed.", "The level (+2/0) lies inside r²SCAN's own valence band, and would leave the gap if it moved with that edge to HSE06's."]}, "run_times": {"this_property": ["Our DFT code, r²SCAN single point (18 atoms, 36 k-points): 22 s on 4 vCPUs (Intel Xeon).", "Our DFT code, HSE06 single point, 2 runs (18 atoms, 60 k-points): 3.1 to 3.4 min each on 32 vCPUs (Intel Xeon).", "Our DFT code, r²SCAN single point with band energies (18 atoms, 60 k-points, bands at 4 k-points): 51 s on 4 vCPUs (Intel Xeon).", "Our DFT code, r²SCAN DFPT permittivity and Born charges with their ground state (18 atoms, 25 k-points): 9.2 min on 16 vCPUs (Intel Xeon).", "Our DFT code, r²SCAN DFPT Γ-point phonons with their ground state (18 atoms, 25 k-points): 14 min on 16 vCPUs (AMD EPYC).", "pydefect, finite-size charge corrections, 10 runs: 2 to 3 s each on 4 vCPUs (AMD EPYC), summing to 22 s.", "Its runs, timed or not, include those on the perfect crystal, and any on an element, but not those behind its hull of competing phases."]}}